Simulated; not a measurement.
{"formula": "HfTaFe4", "space_group": "F-43m", "property": "magnetic moments under pressure", "method": {"name": "r²SCAN, from cells of slightly less and more volume with the shape and atoms relaxed, at 0 K", "program": "dft", "known_error": "In our tests of r²SCAN on three strongly magnetic metals, the net moment's fall with pressure was within 12% of the measured one in two of them, but three times too small in YFe₂, and in 29 crystals whose d ln m/d ln V was 1 or more, another meta-GGA found no magnetic order in half, and typically differed by a factor of two in the rest."}, "notes": ["The values leave out spin–orbit coupling.", "The remaining notes are on the crystal's structure and ground state.", "r²SCAN puts the magnetic metals Cr, Fe and Co too low in energy beside many of their compounds, so one that has been made can seem unstable, most of all where that element is among its competing phases.", "r²SCAN can give a metal moments that are too large, or that the real one lacks, and can choose the wrong order."], "structure": {"cell": {"a": 6.938}, "sites": [["Hf", "4a", 0, 0, 0], ["Ta", "4c", 0.25, 0.25, 0.25], ["Fe", "16e", 0.6248, 0.6248, 0.6248]], "relaxed_in": "r²SCAN", "starting_structure": "a calculated one from the Alexandria database"}, "values": {"log_moment_slope_with_log_volume": 1.27, "hydrostatic_bulk_modulus_GPa": 178}, "ground_state": {"method": "r²SCAN", "program": "dft", "energy_above_hull_meV_per_atom": 12, "magnetic_order": "ferrimagnetic"}, "notes_on_the_results": {"notes": ["With 2% less and more volume (steps of 0.02 in ln V), and the shape and atoms relaxed, in the same magnetic order, the pressure changes by +3.73 and −3.40 GPa, which is a bulk modulus of 178 GPa.", "The integral of the spin density's size, which is 1.97 μB per atom, changes by −2.56% when squeezed and by +2.53% when stretched, so d ln m/d ln V is 1.27. The net moment changes by −0.090 and +0.095 μB per formula unit."]}, "run_times": {"this_property": ["r²SCAN relaxation in a fixed cell, 3 runs (6 atoms, 1,024 k-points, spin-polarised): from 8 s (1 step) to 11 s (2 steps) on 16 vCPUs (AMD EPYC), summing to 28 s."]}}